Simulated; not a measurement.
{"series": "CH3CCHCCH3* → CH3CCHCCH2* + H* on θ-CuAl₂(001)", "what_changes": "the layer that covers the face", "about": "These values are gathered from the members' own records, and the series may have further members that aren't given here. A pair of members is compared in the methods that have both. The methods disagree on it if two put it in opposite orders, each by more than any stated margin, and it's otherwise too close to tell if one is within that margin. Signs are counted likewise. A percentage is null where the mean size is within the margin. Agreement between methods doesn't show that they're right.", "quantities": [{"quantity": "the top above the reactants, in eV", "methods_and_checks": ["Plane-wave PAW DFT. rev-vdW-DF2 made the structures and vibrations, from starts that learned potentials proposed, and r²SCAN+rVV10, optB88-vdW and RPBE are single points on those structures. optB88-vdW is close kin to rev-vdW-DF2, so their agreement shows little. RPBE has no dispersion, so it binds large fragments too weakly, to the slab and to each other. A star marks what is adsorbed. Energies are electronic, with no zero-point energy unless they say so. PET-MAD ran with D3 dispersion. A covered cell keeps its whole layer, and no barrier to getting through that is counted. Against 15 barriers of small molecules on Ru, Rh, Ir and NiAl, derived from measurements (three are those of functionals that match molecular beams, one of them RPBE), the mean absolute error was 0.41 eV (46% of the mean size) in rev-vdW-DF2, 0.50 (55%) in r²SCAN+rVV10, 0.35 (39%) in optB88-vdW and 0.16 (18%) in RPBE. On average rev-vdW-DF2 put the 7 from the gas 0.56 eV (77%) too low, the 5 splittings on the surface 0.29 eV (31%) too low and the 3 recombinations 0.28 eV (22%) too high. In rev-vdW-DF2, 29 differences between them of over 0.2 eV (0.87 on average) were 58% off, and 86% had the right sign. So rev-vdW-DF2 missed our pass mark (0.2 eV and 25%, with differences under 50% off and 85% right in sign). RPBE met it. Trends between faces are barely tested. No measured case had a halogen, a precursor or a large ligand, or was on Mo or a silicide. That check is of clean faces. Among spectators only two values were checked, water's binding among O on Ru and CO's barrier to burning among O on Rh (with 0.44 of a layer, against the measured 0.5), and the mean absolute error was 0.18 eV (20% of the mean size) in rev-vdW-DF2, 0.33 (37%) in r²SCAN+rVV10, 0.18 (21%) in optB88-vdW and 0.27 (30%) in RPBE. These are too few for a pass."], "members": [{"member": "none", "rev-vdW-DF2": 1.14, "r²SCAN+rVV10": 1.11, "optB88-vdW": 1.17, "RPBE": 1.24}, {"member": "O*, 16 in the cell, or 10.9 a nm²", "note": "Its own record lists doubts. ", "rev-vdW-DF2": 1.82, "r²SCAN+rVV10": 1.76, "optB88-vdW": 1.82, "RPBE": 2.38}], "agreement": {"margin": 0.05, "all methods but RPBE": {"on_each_member's_sign": {"agree": 2, "disagree": 0}, "on_each_pair's_order": {"agree": 1, "disagree": 0}}, "all methods": {"on_each_member's_sign": {"agree": 2, "disagree": 0}, "on_each_pair's_order": {"agree": 1, "disagree": 0}}, "r²SCAN+rVV10 against rev-vdW-DF2": {"on_each_member's_sign": {"agree": 2, "disagree": 0}, "on_each_pair's_order": {"agree": 1, "disagree": 0}, "mean_difference": -0.045, "mean_absolute_difference_as_percent_of_the_mean_size": 3.0, "mean_absolute_difference_in_changes_between_members_as_percent_of_their_mean_size": 4.4}, "optB88-vdW against rev-vdW-DF2": {"on_each_member's_sign": {"agree": 2, "disagree": 0}, "on_each_pair's_order": {"agree": 1, "disagree": 0}, "mean_difference": 0.015, "mean_absolute_difference_as_percent_of_the_mean_size": 1.0, "mean_absolute_difference_in_changes_between_members_as_percent_of_their_mean_size": 4.4}, "RPBE against rev-vdW-DF2": {"on_each_member's_sign": {"agree": 2, "disagree": 0}, "on_each_pair's_order": {"agree": 1, "disagree": 0}, "mean_difference": 0.33, "mean_absolute_difference_as_percent_of_the_mean_size": 22.3, "mean_absolute_difference_in_changes_between_members_as_percent_of_their_mean_size": 67.6}}}]}